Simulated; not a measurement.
{"material": "amorphous Al₀.₆Hf₀.₄O₁.₇ on 4H-SiC", "family": "amorphous insulators on GaN and silicon carbide", "design": {"channel": "4H-SiC", "host": "Al", "guest": "Hf", "share": 0.4, "nitrogen": 0}, "what": "one periodic stack of amorphous Al₀.₆Hf₀.₄O₁.₇ and 4H-SiC(0001), with two interfaces", "formula": "Al24Hf16C120H24O80Si120", "method": "Quenched from the melt with the learned potential PET-MAD, and partly relaxed in r²SCAN with the channel's inner planes held. The barriers use this stack's line-up, HSE06 edges for the channel, and dielectric-dependent PBE0 edges for the vibrating glass. The channel is two mirrored halves, whose backs are capped with hydrogen and face each other across a gap.", "check_against_measurements": {"summary": "Barriers for holes were compared with 18 photoemission values from three groups, mostly of simple oxides on GaN. A change of insulator within one group's values was 0.63 eV off, against 1.03 eV for predicting no change, but among the metal oxides alone it was hardly better than predicting no change. Barriers for electrons failed the same check (1.6 eV off, no better than no change), and oxynitrides, the interface's own dipole and the other properties are unchecked.", "properties": {"barrier for holes": {"bar": "missed, with an error in a change of 0.63 eV, where 0.5 was allowed and predicting no change gives 1.03", "least_change_taken_as_resolved": "0.65 eV"}}, "failed": {"barrier for electrons": "an error in a change of 1.63 eV, against a bar of 0.50 and 1.60 for predicting no change"}}, "known_limit": "Against 12 measured cases on GaN and SiC, ten of this method's conduction edges were within about 0.8 eV, as often high as low. MgO's was about 3 eV too low, and that of an oxide of Al and Ti 1.5 eV too high. So a change in the barrier for electrons between insulators was no better than predicting none.", "caveats": ["By our own rule, a cell is partly crystallised if its cations' strongest Bragg peak is over half a perfect crystal's. Glassy ones have 0.15 to 0.4 of it, and some lie between.", "The hybrid's gaps of these glasses can miss those of real films by about 2 eV either way. Silica's is 9.9 eV against a measured 8.9 (Afanas'ev and Stesmans, 2000), and MgO's barriers on GaN are 2.3 eV for holes and 0.1 for electrons, against a measured 1.2 and 2.8 (Supardan and colleagues, 2019)."], "against_photoemission": "This very pair wasn't compared. In the check's Al₂Hf₂O₇ on 4H-SiC, the insulator's conduction edge over the channel's valence edge is 0.24 eV below one group's measured value, and the barrier for holes is 1.01 eV above one group's measured value. This design may miss by another amount.", "quench_ps": 13.8, "partly_crystallised": false, "strongest_bragg_peak_of_the_cations": 0.224, "barriers_ev": {"electrons": 1.293, "holes": 2.381}, "r2scan_gap_at_one_k_point_ev": 3.093, "largest_force_left_ev_angstrom": 0.101, "structure_from_learned_potential": {"lattice_angstrom": [[9.228, 5.328, 0.0], [-9.228, 5.328, 0.0], [0.0, 0.0, 45.043]], "sites_fractional": [["Si", 0.0046, 0.5056, 0.6076], ["Si", 0.171, 0.8408, 0.6079], ["Si", 0.0001, 0.0042, 0.6094], ["Si", 0.1707, 0.3387, 0.6092], ["Si", 0.3392, 0.6781, 0.6083], ["Si", 0.3368, 0.1712, 0.6078], ["Si", 0.4986, 0.5041, 0.6075], ["Si", 0.6681, 0.8428, 0.6103], ["Si", 0.5022, 0.0047, 0.6085], ["Si", 0.6694, 0.3412, 0.6091], ["Si", 0.8386, 0.6733, 0.6082], ["Si", 0.8396, 0.1704, 0.6103], ["C", 0.1708, 0.6737, 0.5943], ["C", 0.3365, 0.0046, 0.5939], ["C", 0.1676, 0.1698, 0.5953], ["C", 0.3353, 0.5074, 0.5948], ["C", 0.5042, 0.8401, 0.5942], ["C", 0.5019, 0.3391, 0.5942], ["C", 0.669, 0.6722, 0.5962], ["C", 0.8351, 0.0029, 0.5948], ["C", 0.6708, 0.1729, 0.5964], ["C", 0.8369, 0.506, 0.5946], ["C", 0.003, 0.8387, 0.595], ["C", 0.0034, 0.3375, 0.5951], ["Si", 0.1676, 0.668, 0.5524], ["Si", 0.3339, 0.0005, 0.5523], ["Si", 0.1662, 0.1669, 0.5529], ["Si", 0.3334, 0.5012, 0.5526], ["Si", 0.5009, 0.8345, 0.5525], ["Si", 0.5002, 0.3342, 0.5524], ["Si", 0.6671, 0.6679, 0.553], ["Si", 0.8334, 0.0004, 0.553], ["Si", 0.6676, 0.1678, 0.5534], ["Si", 0.8337, 0.5009, 0.5525], ["Si", 0.0003, 0.8342, 0.5526], ["Si", 0.0003, 0.3335, 0.5529], ["C", 0.1667, 0.5, 0.5386], ["C", 0.3333, 0.8333, 0.5386], ["C", 0.1667, 1.0, 0.5386], ["C", 0.3333, 0.3333, 0.5386], ["C", 0.5, 0.6667, 0.5386], ["C", 0.5, 0.1667, 0.5386], ["C", 0.6667, 0.5, 0.5386], ["C", 0.8333, 0.8333, 0.5386], ["C", 0.6667, 1.0, 0.5386], ["C", 0.8333, 0.3333, 0.5386], ["C", 0.0, 0.6667, 0.5386], ["C", 0.0, 0.1667, 0.5386], ["Si", 0.1667, 0.5, 0.4966], ["Si", 0.3333, 0.8333, 0.4966], ["Si", 0.1667, 1.0, 0.4966], ["Si", 0.3333, 0.3333, 0.4966], ["Si", 0.5, 0.6667, 0.4966], ["Si", 0.5, 0.1667, 0.4966], ["Si", 0.6667, 0.5, 0.4966], ["Si", 0.8333, 0.8333, 0.4966], ["Si", 0.6667, 1.0, 0.4966], ["Si", 0.8333, 0.3333, 0.4966], ["Si", 0.0, 0.6667, 0.4966], ["Si", 0.0, 0.1667, 0.4966], ["C", 0.1667, 0.6667, 0.4826], ["C", 0.3333, 0.0, 0.4826], ["C", 0.1667, 0.1667, 0.4826], ["C", 0.3333, 0.5, 0.4826], ["C", 0.5, 0.8333, 0.4826], ["C", 0.5, 0.3333, 0.4826], ["C", 0.6667, 0.6667, 0.4826], ["C", 0.8333, 0.0, 0.4826], ["C", 0.6667, 0.1667, 0.4826], ["C", 0.8333, 0.5, 0.4826], ["C", 0.0, 0.8333, 0.4826], ["C", 0.0, 0.3333, 0.4826], ["Si", 0.1667, 0.6667, 0.4407], ["Si", 0.3333, 0.0, 0.4407], ["Si", 0.1667, 0.1667, 0.4407], ["Si", 0.3333, 0.5, 0.4407], ["Si", 0.5, 0.8333, 0.4407], ["Si", 0.5, 0.3333, 0.4407], ["Si", 0.6667, 0.6667, 0.4407], ["Si", 0.8333, 0.0, 0.4407], ["Si", 0.6667, 0.1667, 0.4407], ["Si", 0.8333, 0.5, 0.4407], ["Si", 0.0, 0.8333, 0.4407], ["Si", 0.0, 0.3333, 0.4407], ["C", 1.0, 0.5, 0.4268], ["C", 0.1667, 0.8333, 0.4268], ["C", 0.0, 0.0, 0.4268], ["C", 0.1667, 0.3333, 0.4268], ["C", 0.3333, 0.6667, 0.4268], ["C", 0.3333, 0.1667, 0.4268], ["C", 0.5, 0.5, 0.4268], ["C", 0.6667, 0.8333, 0.4268], ["C", 0.5, 1.0, 0.4268], ["C", 0.6667, 0.3333, 0.4268], ["C", 0.8333, 0.6667, 0.4268], ["C", 0.8333, 0.1667, 0.4268], ["Si", 1.0, 0.5, 0.3848], ["Si", 0.1667, 0.8333, 0.3848], ["Si", 0.0, 0.0, 0.3848], ["Si", 0.1667, 0.3333, 0.3848], ["Si", 0.3333, 0.6667, 0.3848], ["Si", 0.3333, 0.1667, 0.3848], ["Si", 0.5, 0.5, 0.3848], ["Si", 0.6667, 0.8333, 0.3848], ["Si", 0.5, 1.0, 0.3848], ["Si", 0.6667, 0.3333, 0.3848], ["Si", 0.8333, 0.6667, 0.3848], ["Si", 0.8333, 0.1667, 0.3848], ["C", 0.1667, 0.6667, 0.3708], ["C", 0.3333, 0.0, 0.3708], ["C", 0.1667, 0.1667, 0.3708], ["C", 0.3333, 0.5, 0.3708], ["C", 0.5, 0.8333, 0.3708], ["C", 0.5, 0.3333, 0.3708], ["C", 0.6667, 0.6667, 0.3708], ["C", 0.8333, 0.0, 0.3708], ["C", 0.6667, 0.1667, 0.3708], ["C", 0.8333, 0.5, 0.3708], ["C", 0.0, 0.8333, 0.3708], ["C", 0.0, 0.3333, 0.3708], ["H", 0.1667, 0.6667, 0.347], ["H", 0.3333, 0.0, 0.347], ["H", 0.1667, 0.1667, 0.347], ["H", 0.3333, 0.5, 0.347], ["H", 0.5, 0.8333, 0.347], ["H", 0.5, 0.3333, 0.347], ["H", 0.6667, 0.6667, 0.347], ["H", 0.8333, 0.0, 0.347], ["H", 0.6667, 0.1667, 0.347], ["H", 0.8333, 0.5, 0.347], ["H", 0.0, 0.8333, 0.347], ["H", 0.0, 0.3333, 0.347], ["Si", 0.9988, 0.5001, 0.9992], ["Si", 0.1667, 0.833, 1.0], ["Si", 0.9947, 0.0027, 0.9963], ["Si", 0.1653, 0.335, 0.0001], ["Si", 0.3322, 0.6653, 0.0009], ["Si", 0.3303, 0.1643, 0.9998], ["Si", 0.4969, 0.5, 0.0002], ["Si", 0.668, 0.835, 0.9997], ["Si", 0.4978, 0.9991, 0.0016], ["Si", 0.6678, 0.3369, 0.0009], ["Si", 0.8325, 0.6646, 0.9983], ["Si", 0.8347, 0.1678, 0.0], ["C", 0.1646, 0.6649, 0.0142], ["C", 0.3324, 0.9997, 0.0148], ["C", 0.1631, 0.1661, 0.0128], ["C", 0.3318, 0.4993, 0.0145], ["C", 0.5003, 0.8331, 0.0141], ["C", 0.4987, 0.3336, 0.0136], ["C", 0.6668, 0.6665, 0.0131], ["C", 0.8319, 0.0011, 0.0138], ["C", 0.6664, 0.1673, 0.0135], ["C", 0.8347, 0.5023, 0.0139], ["C", 0.9979, 0.8351, 0.0115], ["C", 0.9989, 0.3342, 0.0139], ["Si", 0.1659, 0.666, 0.0559], ["Si", 0.333, 0.9999, 0.0562], ["Si", 0.1654, 0.166, 0.0552], ["Si", 0.3329, 0.4997, 0.0561], ["Si", 0.5002, 0.8333, 0.056], ["Si", 0.4996, 0.3335, 0.0557], ["Si", 0.6671, 0.6667, 0.0555], ["Si", 0.8335, 0.0003, 0.0556], ["Si", 0.6667, 0.1666, 0.0559], ["Si", 0.834, 0.5011, 0.0558], ["Si", 0.9993, 0.8339, 0.0547], ["Si", 0.9999, 0.3336, 0.0559], ["C", 0.1667, 0.5, 0.0698], ["C", 0.3333, 0.8333, 0.0698], ["C", 0.1667, 1.0, 0.0698], ["C", 0.3333, 0.3333, 0.0698], ["C", 0.5, 0.6667, 0.0698], ["C", 0.5, 0.1667, 0.0698], ["C", 0.6667, 0.5, 0.0698], ["C", 0.8333, 0.8333, 0.0698], ["C", 0.6667, 1.0, 0.0698], ["C", 0.8333, 0.3333, 0.0698], ["C", 0.0, 0.6667, 0.0698], ["C", 0.0, 0.1667, 0.0698], ["Si", 0.1667, 0.5, 0.1118], ["Si", 0.3333, 0.8333, 0.1118], ["Si", 0.1667, 1.0, 0.1118], ["Si", 0.3333, 0.3333, 0.1118], ["Si", 0.5, 0.6667, 0.1118], ["Si", 0.5, 0.1667, 0.1118], ["Si", 0.6667, 0.5, 0.1118], ["Si", 0.8333, 0.8333, 0.1118], ["Si", 0.6667, 1.0, 0.1118], ["Si", 0.8333, 0.3333, 0.1118], ["Si", 0.0, 0.6667, 0.1118], ["Si", 0.0, 0.1667, 0.1118], ["C", 0.1667, 0.6667, 0.1258], ["C", 0.3333, 0.0, 0.1258], ["C", 0.1667, 0.1667, 0.1258], ["C", 0.3333, 0.5, 0.1258], ["C", 0.5, 0.8333, 0.1258], ["C", 0.5, 0.3333, 0.1258], ["C", 0.6667, 0.6667, 0.1258], ["C", 0.8333, 0.0, 0.1258], ["C", 0.6667, 0.1667, 0.1258], ["C", 0.8333, 0.5, 0.1258], ["C", 0.0, 0.8333, 0.1258], ["C", 0.0, 0.3333, 0.1258], ["Si", 0.1667, 0.6667, 0.1677], ["Si", 0.3333, 0.0, 0.1677], ["Si", 0.1667, 0.1667, 0.1677], ["Si", 0.3333, 0.5, 0.1677], ["Si", 0.5, 0.8333, 0.1677], ["Si", 0.5, 0.3333, 0.1677], ["Si", 0.6667, 0.6667, 0.1677], ["Si", 0.8333, 0.0, 0.1677], ["Si", 0.6667, 0.1667, 0.1677], ["Si", 0.8333, 0.5, 0.1677], ["Si", 0.0, 0.8333, 0.1677], ["Si", 0.0, 0.3333, 0.1677], ["C", 1.0, 0.5, 0.1816], ["C", 0.1667, 0.8333, 0.1816], ["C", 0.0, 0.0, 0.1816], ["C", 0.1667, 0.3333, 0.1816], ["C", 0.3333, 0.6667, 0.1816], ["C", 0.3333, 0.1667, 0.1816], ["C", 0.5, 0.5, 0.1816], ["C", 0.6667, 0.8333, 0.1816], ["C", 0.5, 1.0, 0.1816], ["C", 0.6667, 0.3333, 0.1816], ["C", 0.8333, 0.6667, 0.1816], ["C", 0.8333, 0.1667, 0.1816], ["Si", 1.0, 0.5, 0.2236], ["Si", 0.1667, 0.8333, 0.2236], ["Si", 0.0, 0.0, 0.2236], ["Si", 0.1667, 0.3333, 0.2236], ["Si", 0.3333, 0.6667, 0.2236], ["Si", 0.3333, 0.1667, 0.2236], ["Si", 0.5, 0.5, 0.2236], ["Si", 0.6667, 0.8333, 0.2236], ["Si", 0.5, 1.0, 0.2236], ["Si", 0.6667, 0.3333, 0.2236], ["Si", 0.8333, 0.6667, 0.2236], ["Si", 0.8333, 0.1667, 0.2236], ["C", 0.1667, 0.6667, 0.2376], ["C", 0.3333, 0.0, 0.2376], ["C", 0.1667, 0.1667, 0.2376], ["C", 0.3333, 0.5, 0.2376], ["C", 0.5, 0.8333, 0.2376], ["C", 0.5, 0.3333, 0.2376], ["C", 0.6667, 0.6667, 0.2376], ["C", 0.8333, 0.0, 0.2376], ["C", 0.6667, 0.1667, 0.2376], ["C", 0.8333, 0.5, 0.2376], ["C", 0.0, 0.8333, 0.2376], ["C", 0.0, 0.3333, 0.2376], ["H", 0.1667, 0.6667, 0.2614], ["H", 0.3333, 0.0, 0.2614], ["H", 0.1667, 0.1667, 0.2614], ["H", 0.3333, 0.5, 0.2614], ["H", 0.5, 0.8333, 0.2614], ["H", 0.5, 0.3333, 0.2614], ["H", 0.6667, 0.6667, 0.2614], ["H", 0.8333, 0.0, 0.2614], ["H", 0.6667, 0.1667, 0.2614], ["H", 0.8333, 0.5, 0.2614], ["H", 0.0, 0.8333, 0.2614], ["H", 0.0, 0.3333, 0.2614], ["O", 0.8343, 0.6739, 0.6466], ["O", 0.4207, 0.9134, 0.6973], ["O", 0.1784, 0.6862, 0.8679], ["O", 0.0179, 0.5064, 0.7044], ["O", 0.6452, 0.5309, 0.6969], ["O", 0.4779, 0.3535, 0.8601], ["O", 0.5002, 0.083, 0.7535], ["O", 0.8417, 0.1754, 0.9629], ["O", 0.7034, 0.0525, 0.9151], ["Hf", 0.6582, 0.3726, 0.8349], ["Al", 0.0086, 0.3502, 0.9389], ["O", 0.9877, 0.9888, 0.6462], ["Hf", 0.6761, 0.2853, 0.7679], ["O", 0.9944, 0.3756, 0.8691], ["O", 0.0263, 0.0466, 0.7522], ["Al", 0.3258, 0.4609, 0.9381], ["O", 0.3271, 0.1567, 0.9646], ["Al", 0.3156, 0.3019, 0.8382], ["Hf", 0.1511, 0.1738, 0.721], ["O", 0.4919, 0.9915, 0.9639], ["O", 0.9896, 0.1906, 0.7008], ["O", 0.8634, 0.5537, 0.85], ["Al", 0.9976, 0.5448, 0.873], ["Hf", 0.9768, 0.3431, 0.7288], ["Al", 0.7246, 0.8609, 0.8709], ["O", 0.9733, 0.9277, 0.815], ["O", 0.8563, 0.1627, 0.6455], ["O", 0.4665, 0.6117, 0.9158], ["O", 0.9871, 0.4883, 0.9622], ["Al", 0.8529, 0.0262, 0.9342], ["O", 0.6763, 0.5073, 0.9139], ["Al", 0.8506, 0.5191, 0.9344], ["O", 0.1597, 0.353, 0.7458], ["O", 0.9402, 0.6829, 0.7991], ["Al", 0.3339, 0.4327, 0.6696], ["O", 0.6004, 0.4974, 0.8087], ["O", 0.1649, 0.3552, 0.9635], ["O", 0.5109, 0.1913, 0.6993], ["Al", 0.8463, 0.0522, 0.6756], ["O", 0.7472, 0.744, 0.8445], ["O", 0.7836, 0.8546, 0.9089], ["O", 0.5401, 0.8004, 0.8693], ["Al", 0.1021, 0.027, 0.8432], ["O", 0.1522, 0.1995, 0.8604], ["O", 0.5465, 0.749, 0.705], ["Hf", 0.0889, 0.692, 0.7379], ["O", 0.2806, 0.5374, 0.6917], ["O", 0.8251, 0.0374, 0.8582], ["O", 0.4859, 0.5088, 0.9638], ["Al", 0.3807, 0.6337, 0.7241], ["O", 0.4997, 0.5039, 0.6458], ["Al", 0.1322, 0.3333, 0.8832], ["O", 0.2636, 0.1221, 0.8202], ["O", 0.3368, 0.6733, 0.9645], ["Hf", 0.9934, 0.8496, 0.6766], ["O", 0.1828, 0.465, 0.9143], ["Hf", 0.3397, 0.0854, 0.78], ["Hf", 0.6217, 0.6846, 0.8067], ["Al", 0.5196, 0.3527, 0.7135], ["O", 0.8345, 0.3448, 0.9195], ["O", 0.4556, 0.5555, 0.7486], ["O", 0.4935, 0.1996, 0.9145], ["O", 0.0599, 0.8587, 0.8606], ["Hf", 0.6388, 0.1735, 0.9372], ["O", 0.3367, 0.319, 0.9158], ["Al", 0.3208, 0.3963, 0.7667], ["O", 0.961, 0.4927, 0.759], ["O", 0.0181, 0.5198, 0.6437], ["O", 0.3198, 0.814, 0.9117], ["O", 0.5283, 0.2135, 0.8026], ["Al", 0.9156, 0.7391, 0.8365], ["O", 0.3478, 0.1671, 0.6436], ["Al", 0.669, 0.5179, 0.6591], ["O", 0.6601, 0.8569, 0.6466], ["Hf", 0.3491, 0.0305, 0.6733], ["O", 0.1183, 0.7672, 0.6954], ["O", 0.8187, 0.6436, 0.9611], ["O", 0.2894, 0.3872, 0.8054], ["O", 0.2677, 0.6884, 0.7398], ["O", 0.1693, 0.0283, 0.6944], ["Al", 0.2691, 0.534, 0.8213], ["O", 0.3468, 0.6971, 0.645], ["Al", 0.5106, 0.3635, 0.8991], ["O", 0.6737, 0.2422, 0.8637], ["Al", 0.9667, 0.5295, 0.7984], ["O", 0.9101, 0.7375, 0.7322], ["O", 0.6855, 0.0297, 0.6926], ["Al", 0.1492, 0.8149, 0.8935], ["O", 0.2824, 0.4792, 0.859], ["Hf", 0.9617, 0.8647, 0.7728], ["O", 0.6708, 0.369, 0.6448], ["O", 0.44, 0.6759, 0.8115], ["Al", 0.5403, 0.8762, 0.6729], ["Al", 0.3032, 0.1378, 0.9268], ["O", 0.7348, 0.7791, 0.7679], ["O", 0.3529, 0.3317, 0.6991], ["Al", 0.5804, 0.078, 0.7165], ["Hf", 0.7006, 0.712, 0.7237], ["O", 0.9837, 0.2, 0.9124], ["O", 0.1919, 0.3487, 0.645], ["O", 0.762, 0.2151, 0.736], ["O", 0.1201, 0.5411, 0.8116], ["O", 0.9738, 0.0106, 0.9607], ["Hf", 0.8108, 0.1872, 0.8793], ["O", 0.8377, 0.8804, 0.6952], ["O", 0.9875, 0.6348, 0.907], ["O", 0.1709, 0.8873, 0.7653], ["O", 0.1707, 0.8479, 0.6452], ["O", 0.1849, 0.8304, 0.9646], ["Hf", 0.3547, 0.6746, 0.8862], ["Hf", 0.662, 0.6759, 0.9343], ["O", 0.6807, 0.3415, 0.9647], ["O", 0.6796, 0.8369, 0.9632], ["O", 0.4885, 0.9922, 0.6451], ["O", 0.8018, 0.368, 0.8045], ["Hf", 0.1664, 0.6312, 0.6723], ["Al", 0.3306, 0.8237, 0.9493], ["O", 0.1956, 0.983, 0.9086], ["O", 0.62, 0.4032, 0.7463], ["O", 0.3225, 0.233, 0.7556]]}, "structure_after_r2scan": {"lattice_angstrom": [[9.228, 5.328, 0.0], [-9.228, 5.328, 0.0], [0.0, 0.0, 45.043]], "sites_fractional": [["Si", 0.0049, 0.5027, 0.6076], ["Si", 0.1701, 0.8396, 0.6079], ["Si", 0.9976, 0.0001, 0.6096], ["Si", 0.1692, 0.3344, 0.609], ["Si", 0.3387, 0.675, 0.6092], ["Si", 0.3367, 0.1689, 0.6077], ["Si", 0.4981, 0.4997, 0.6075], ["Si", 0.6678, 0.8387, 0.6097], ["Si", 0.5021, 0.002, 0.6079], ["Si", 0.6692, 0.3365, 0.6086], ["Si", 0.8365, 0.668, 0.6077], ["Si", 0.8387, 0.1668, 0.6104], ["C", 0.1711, 0.6722, 0.5947], ["C", 0.3362, 0.0028, 0.5938], ["C", 0.1665, 0.166, 0.5953], ["C", 0.3348, 0.5045, 0.5951], ["C", 0.5032, 0.8363, 0.5942], ["C", 0.5017, 0.336, 0.5939], ["C", 0.6677, 0.6686, 0.596], ["C", 0.8341, 0.0, 0.5946], ["C", 0.6707, 0.1696, 0.5959], ["C", 0.8369, 0.5023, 0.5943], ["C", 0.0009, 0.8353, 0.595], ["C", 0.0026, 0.3344, 0.595], ["Si", 0.168, 0.6679, 0.5526], ["Si", 0.3338, 0.0003, 0.5523], ["Si", 0.1659, 0.166, 0.553], ["Si", 0.3334, 0.501, 0.5528], ["Si", 0.5006, 0.8337, 0.5526], ["Si", 0.5001, 0.3335, 0.5523], ["Si", 0.6667, 0.6672, 0.5529], ["Si", 0.8333, 0.9999, 0.5529], ["Si", 0.6677, 0.1672, 0.5532], ["Si", 0.8339, 0.5002, 0.5525], ["Si", 1.0, 0.8336, 0.5526], ["Si", 0.0002, 0.3329, 0.553], ["C", 0.1667, 0.5, 0.5386], ["C", 0.3333, 0.8333, 0.5386], ["C", 0.1667, 1.0, 0.5386], ["C", 0.3333, 0.3333, 0.5386], ["C", 0.5, 0.6667, 0.5386], ["C", 0.5, 0.1667, 0.5386], ["C", 0.6667, 0.5, 0.5386], ["C", 0.8333, 0.8333, 0.5386], ["C", 0.6667, 1.0, 0.5386], ["C", 0.8333, 0.3333, 0.5386], ["C", 0.0, 0.6667, 0.5386], ["C", 0.0, 0.1667, 0.5386], ["Si", 0.1667, 0.5, 0.4966], ["Si", 0.3333, 0.8333, 0.4966], ["Si", 0.1667, 1.0, 0.4966], ["Si", 0.3333, 0.3333, 0.4966], ["Si", 0.5, 0.6667, 0.4966], ["Si", 0.5, 0.1667, 0.4966], ["Si", 0.6667, 0.5, 0.4966], ["Si", 0.8333, 0.8333, 0.4966], ["Si", 0.6667, 1.0, 0.4966], ["Si", 0.8333, 0.3333, 0.4966], ["Si", 0.0, 0.6667, 0.4966], ["Si", 0.0, 0.1667, 0.4966], ["C", 0.1667, 0.6667, 0.4826], ["C", 0.3333, 0.0, 0.4826], ["C", 0.1667, 0.1667, 0.4826], ["C", 0.3333, 0.5, 0.4826], ["C", 0.5, 0.8333, 0.4826], ["C", 0.5, 0.3333, 0.4826], ["C", 0.6667, 0.6667, 0.4826], ["C", 0.8333, 0.0, 0.4826], ["C", 0.6667, 0.1667, 0.4826], ["C", 0.8333, 0.5, 0.4826], ["C", 0.0, 0.8333, 0.4826], ["C", 0.0, 0.3333, 0.4826], ["Si", 0.1667, 0.6667, 0.4407], ["Si", 0.3333, 0.0, 0.4407], ["Si", 0.1667, 0.1667, 0.4407], ["Si", 0.3333, 0.5, 0.4407], ["Si", 0.5, 0.8333, 0.4407], ["Si", 0.5, 0.3333, 0.4407], ["Si", 0.6667, 0.6667, 0.4407], ["Si", 0.8333, 0.0, 0.4407], ["Si", 0.6667, 0.1667, 0.4407], ["Si", 0.8333, 0.5, 0.4407], ["Si", 0.0, 0.8333, 0.4407], ["Si", 0.0, 0.3333, 0.4407], ["C", 1.0, 0.5, 0.4268], ["C", 0.1667, 0.8333, 0.4268], ["C", 0.0, 0.0, 0.4268], ["C", 0.1667, 0.3333, 0.4268], ["C", 0.3333, 0.6667, 0.4268], ["C", 0.3333, 0.1667, 0.4268], ["C", 0.5, 0.5, 0.4268], ["C", 0.6667, 0.8333, 0.4268], ["C", 0.5, 1.0, 0.4268], ["C", 0.6667, 0.3333, 0.4268], ["C", 0.8333, 0.6667, 0.4268], ["C", 0.8333, 0.1667, 0.4268], ["Si", 1.0, 0.5, 0.3848], ["Si", 0.1667, 0.8333, 0.3848], ["Si", 0.0, 0.0, 0.3848], ["Si", 0.1667, 0.3333, 0.3848], ["Si", 0.3333, 0.6667, 0.3848], ["Si", 0.3333, 0.1667, 0.3848], ["Si", 0.5, 0.5, 0.3848], ["Si", 0.6667, 0.8333, 0.3848], ["Si", 0.5, 1.0, 0.3848], ["Si", 0.6667, 0.3333, 0.3848], ["Si", 0.8333, 0.6667, 0.3848], ["Si", 0.8333, 0.1667, 0.3848], ["C", 0.1667, 0.6667, 0.3708], ["C", 0.3333, 0.0, 0.3708], ["C", 0.1667, 0.1667, 0.3708], ["C", 0.3333, 0.5, 0.3708], ["C", 0.5, 0.8333, 0.3708], ["C", 0.5, 0.3333, 0.3708], ["C", 0.6667, 0.6667, 0.3708], ["C", 0.8333, 0.0, 0.3708], ["C", 0.6667, 0.1667, 0.3708], ["C", 0.8333, 0.5, 0.3708], ["C", 0.0, 0.8333, 0.3708], ["C", 0.0, 0.3333, 0.3708], ["H", 0.1667, 0.6667, 0.347], ["H", 0.3333, 0.0, 0.347], ["H", 0.1667, 0.1667, 0.347], ["H", 0.3333, 0.5, 0.347], ["H", 0.5, 0.8333, 0.347], ["H", 0.5, 0.3333, 0.347], ["H", 0.6667, 0.6667, 0.347], ["H", 0.8333, 0.0, 0.347], ["H", 0.6667, 0.1667, 0.347], ["H", 0.8333, 0.5, 0.347], ["H", 0.0, 0.8333, 0.347], ["H", 0.0, 0.3333, 0.347], ["Si", 0.9973, 0.4961, 0.9994], ["Si", 0.1651, 0.83, 1.0], ["Si", 0.9937, 0.9988, 0.9967], ["Si", 0.1635, 0.3313, 0.0005], ["Si", 0.3307, 0.6627, 0.0009], ["Si", 0.3281, 0.161, 0.9998], ["Si", 0.4937, 0.4958, 0.0005], ["Si", 0.667, 0.8326, 0.9994], ["Si", 0.4956, 0.9961, 0.0014], ["Si", 0.6665, 0.3337, 0.0004], ["Si", 0.8302, 0.6608, 0.9985], ["Si", 0.8331, 0.1645, 0.0002], ["C", 0.163, 0.662, 0.0141], ["C", 0.3309, 0.9973, 0.0147], ["C", 0.162, 0.1633, 0.013], ["C", 0.3299, 0.4968, 0.0146], ["C", 0.4994, 0.831, 0.0139], ["C", 0.4975, 0.3305, 0.0133], ["C", 0.6645, 0.6636, 0.0128], ["C", 0.8307, 0.9983, 0.0138], ["C", 0.6647, 0.1645, 0.0132], ["C", 0.833, 0.4989, 0.0139], ["C", 0.9964, 0.8316, 0.0115], ["C", 0.9975, 0.3311, 0.014], ["Si", 0.1655, 0.6654, 0.0558], ["Si", 0.3328, 0.9995, 0.0561], ["Si", 0.1652, 0.1655, 0.0553], ["Si", 0.3325, 0.4993, 0.0562], ["Si", 0.5002, 0.833, 0.0559], ["Si", 0.4995, 0.3328, 0.0556], ["Si", 0.6666, 0.6662, 0.0554], ["Si", 0.8331, 0.9997, 0.0556], ["Si", 0.6662, 0.1661, 0.0558], ["Si", 0.8337, 0.5004, 0.0558], ["Si", 0.9991, 0.8332, 0.0547], ["Si", 0.9997, 0.333, 0.0559], ["C", 0.1667, 0.5, 0.0698], ["C", 0.3333, 0.8333, 0.0698], ["C", 0.1667, 1.0, 0.0698], ["C", 0.3333, 0.3333, 0.0698], ["C", 0.5, 0.6667, 0.0698], ["C", 0.5, 0.1667, 0.0698], ["C", 0.6667, 0.5, 0.0698], ["C", 0.8333, 0.8333, 0.0698], ["C", 0.6667, 1.0, 0.0698], ["C", 0.8333, 0.3333, 0.0698], ["C", 0.0, 0.6667, 0.0698], ["C", 0.0, 0.1667, 0.0698], ["Si", 0.1667, 0.5, 0.1118], ["Si", 0.3333, 0.8333, 0.1118], ["Si", 0.1667, 1.0, 0.1118], ["Si", 0.3333, 0.3333, 0.1118], ["Si", 0.5, 0.6667, 0.1118], ["Si", 0.5, 0.1667, 0.1118], ["Si", 0.6667, 0.5, 0.1118], ["Si", 0.8333, 0.8333, 0.1118], ["Si", 0.6667, 1.0, 0.1118], ["Si", 0.8333, 0.3333, 0.1118], ["Si", 0.0, 0.6667, 0.1118], ["Si", 0.0, 0.1667, 0.1118], ["C", 0.1667, 0.6667, 0.1258], ["C", 0.3333, 0.0, 0.1258], ["C", 0.1667, 0.1667, 0.1258], ["C", 0.3333, 0.5, 0.1258], ["C", 0.5, 0.8333, 0.1258], ["C", 0.5, 0.3333, 0.1258], ["C", 0.6667, 0.6667, 0.1258], ["C", 0.8333, 0.0, 0.1258], ["C", 0.6667, 0.1667, 0.1258], ["C", 0.8333, 0.5, 0.1258], ["C", 0.0, 0.8333, 0.1258], ["C", 0.0, 0.3333, 0.1258], ["Si", 0.1667, 0.6667, 0.1677], ["Si", 0.3333, 0.0, 0.1677], ["Si", 0.1667, 0.1667, 0.1677], ["Si", 0.3333, 0.5, 0.1677], ["Si", 0.5, 0.8333, 0.1677], ["Si", 0.5, 0.3333, 0.1677], ["Si", 0.6667, 0.6667, 0.1677], ["Si", 0.8333, 0.0, 0.1677], ["Si", 0.6667, 0.1667, 0.1677], ["Si", 0.8333, 0.5, 0.1677], ["Si", 0.0, 0.8333, 0.1677], ["Si", 0.0, 0.3333, 0.1677], ["C", 1.0, 0.5, 0.1816], ["C", 0.1667, 0.8333, 0.1816], ["C", 0.0, 0.0, 0.1816], ["C", 0.1667, 0.3333, 0.1816], ["C", 0.3333, 0.6667, 0.1816], ["C", 0.3333, 0.1667, 0.1816], ["C", 0.5, 0.5, 0.1816], ["C", 0.6667, 0.8333, 0.1816], ["C", 0.5, 1.0, 0.1816], ["C", 0.6667, 0.3333, 0.1816], ["C", 0.8333, 0.6667, 0.1816], ["C", 0.8333, 0.1667, 0.1816], ["Si", 1.0, 0.5, 0.2236], ["Si", 0.1667, 0.8333, 0.2236], ["Si", 0.0, 0.0, 0.2236], ["Si", 0.1667, 0.3333, 0.2236], ["Si", 0.3333, 0.6667, 0.2236], ["Si", 0.3333, 0.1667, 0.2236], ["Si", 0.5, 0.5, 0.2236], ["Si", 0.6667, 0.8333, 0.2236], ["Si", 0.5, 1.0, 0.2236], ["Si", 0.6667, 0.3333, 0.2236], ["Si", 0.8333, 0.6667, 0.2236], ["Si", 0.8333, 0.1667, 0.2236], ["C", 0.1667, 0.6667, 0.2376], ["C", 0.3333, 0.0, 0.2376], ["C", 0.1667, 0.1667, 0.2376], ["C", 0.3333, 0.5, 0.2376], ["C", 0.5, 0.8333, 0.2376], ["C", 0.5, 0.3333, 0.2376], ["C", 0.6667, 0.6667, 0.2376], ["C", 0.8333, 0.0, 0.2376], ["C", 0.6667, 0.1667, 0.2376], ["C", 0.8333, 0.5, 0.2376], ["C", 0.0, 0.8333, 0.2376], ["C", 0.0, 0.3333, 0.2376], ["H", 0.1667, 0.6667, 0.2614], ["H", 0.3333, 0.0, 0.2614], ["H", 0.1667, 0.1667, 0.2614], ["H", 0.3333, 0.5, 0.2614], ["H", 0.5, 0.8333, 0.2614], ["H", 0.5, 0.3333, 0.2614], ["H", 0.6667, 0.6667, 0.2614], ["H", 0.8333, 0.0, 0.2614], ["H", 0.6667, 0.1667, 0.2614], ["H", 0.8333, 0.5, 0.2614], ["H", 0.0, 0.8333, 0.2614], ["H", 0.0, 0.3333, 0.2614], ["O", 0.8305, 0.6624, 0.6458], ["O", 0.4143, 0.8974, 0.6959], ["O", 0.1622, 0.6615, 0.8688], ["O", 0.0065, 0.4573, 0.703], ["O", 0.6433, 0.5106, 0.6971], ["O", 0.469, 0.3262, 0.8601], ["O", 0.4904, 0.0537, 0.7532], ["O", 0.8396, 0.1693, 0.963], ["O", 0.6961, 0.0364, 0.9161], ["Hf", 0.6514, 0.342, 0.8358], ["Al", 0.0007, 0.3339, 0.9395], ["O", 0.978, 0.9797, 0.6466], ["Hf", 0.6672, 0.2553, 0.7686], ["O", 0.9864, 0.3521, 0.869], ["O", 0.0226, 0.0112, 0.7523], ["Al", 0.3175, 0.4455, 0.9382], ["O", 0.3217, 0.1515, 0.9646], ["Al", 0.3075, 0.2654, 0.8379], ["Hf", 0.1448, 0.1419, 0.7217], ["O", 0.4887, 0.9871, 0.9637], ["O", 0.9834, 0.1572, 0.7012], ["O", 0.8478, 0.5227, 0.8524], ["Al", 0.9836, 0.5179, 0.8758], ["Hf", 0.9679, 0.3058, 0.7297], ["Al", 0.711, 0.8344, 0.8709], ["O", 0.9605, 0.8983, 0.8159], ["O", 0.8533, 0.1544, 0.6455], ["O", 0.4567, 0.596, 0.9159], ["O", 0.982, 0.4782, 0.9624], ["Al", 0.84, 0.0049, 0.9358], ["O", 0.6638, 0.4913, 0.9142], ["Al", 0.8436, 0.5031, 0.9365], ["O", 0.1518, 0.3189, 0.7466], ["O", 0.9327, 0.6523, 0.8014], ["Al", 0.3324, 0.3986, 0.6691], ["O", 0.5963, 0.468, 0.8089], ["O", 0.1607, 0.3464, 0.9638], ["O", 0.5211, 0.1768, 0.6993], ["Al", 0.8399, 0.0273, 0.6729], ["O", 0.7337, 0.7141, 0.8455], ["O", 0.7719, 0.8348, 0.9089], ["O", 0.5275, 0.7791, 0.8688], ["Al", 0.0882, 0.9992, 0.8441], ["O", 0.1443, 0.1769, 0.8603], ["O", 0.5447, 0.7287, 0.7056], ["Hf", 0.0769, 0.6624, 0.7372], ["O", 0.2872, 0.5069, 0.6913], ["O", 0.8163, 0.0104, 0.858], ["O", 0.4785, 0.4989, 0.9639], ["Al", 0.3797, 0.6049, 0.7237], ["O", 0.4993, 0.4923, 0.6457], ["Al", 0.1275, 0.3138, 0.8836], ["O", 0.252, 0.0869, 0.821], ["O", 0.3352, 0.6698, 0.9646], ["Hf", 0.9969, 0.8316, 0.6747], ["O", 0.1731, 0.4482, 0.9145], ["Hf", 0.3322, 0.0512, 0.7805], ["Hf", 0.6151, 0.6539, 0.8068], ["Al", 0.5224, 0.333, 0.7136], ["O", 0.8314, 0.3332, 0.919], ["O", 0.4452, 0.5232, 0.749], ["O", 0.4835, 0.1842, 0.9149], ["O", 0.0451, 0.8323, 0.862], ["Hf", 0.6352, 0.1641, 0.9366], ["O", 0.3249, 0.3025, 0.9152], ["Al", 0.3139, 0.3641, 0.7675], ["O", 0.9579, 0.4659, 0.7588], ["O", 0.0221, 0.5148, 0.6434], ["O", 0.3101, 0.7985, 0.9116], ["O", 0.5197, 0.1818, 0.8031], ["Al", 0.9024, 0.7079, 0.8383], ["O", 0.348, 0.1692, 0.6438], ["Al", 0.6684, 0.5059, 0.6591], ["O", 0.6623, 0.8506, 0.6463], ["Hf", 0.3573, 0.0291, 0.6723], ["O", 0.0902, 0.7199, 0.6934], ["O", 0.8121, 0.6341, 0.9613], ["O", 0.2831, 0.3558, 0.8063], ["O", 0.2565, 0.6582, 0.7337], ["O", 0.1697, 0.0001, 0.6952], ["Al", 0.2643, 0.5052, 0.8217], ["O", 0.3485, 0.6935, 0.6463], ["Al", 0.5002, 0.3469, 0.8992], ["O", 0.6634, 0.2099, 0.8644], ["Al", 0.9625, 0.501, 0.7985], ["O", 0.9004, 0.7031, 0.7346], ["O", 0.6807, 0.0061, 0.6919], ["Al", 0.1367, 0.794, 0.8946], ["O", 0.2741, 0.4619, 0.86], ["Hf", 0.9541, 0.8317, 0.7744], ["O", 0.67, 0.3588, 0.6443], ["O", 0.4337, 0.645, 0.8105], ["Al", 0.5311, 0.8549, 0.6723], ["Al", 0.2926, 0.1211, 0.9272], ["O", 0.7289, 0.7523, 0.7683], ["O", 0.3514, 0.2995, 0.699], ["Al", 0.5768, 0.0532, 0.7164], ["Hf", 0.7015, 0.6934, 0.7238], ["O", 0.9757, 0.1818, 0.9128], ["O", 0.1889, 0.3405, 0.6447], ["O", 0.7537, 0.181, 0.7376], ["O", 0.1179, 0.5129, 0.8102], ["O", 0.9726, 0.0032, 0.961], ["Hf", 0.8066, 0.1614, 0.8795], ["O", 0.8373, 0.8528, 0.6949], ["O", 0.9774, 0.6175, 0.9086], ["O", 0.1624, 0.8509, 0.7655], ["O", 0.1703, 0.8577, 0.6447], ["O", 0.1834, 0.8264, 0.9646], ["Hf", 0.3423, 0.6555, 0.8864], ["Hf", 0.6523, 0.6594, 0.9348], ["O", 0.6826, 0.3373, 0.9639], ["O", 0.6821, 0.8351, 0.9626], ["O", 0.4889, 0.9886, 0.6442], ["O", 0.7958, 0.3413, 0.8049], ["Hf", 0.1632, 0.5933, 0.6748], ["Al", 0.3271, 0.8177, 0.9492], ["O", 0.1871, 0.9661, 0.9087], ["O", 0.616, 0.3763, 0.747], ["O", 0.3146, 0.2001, 0.7568]]}, "definitions": "The barrier for holes is the channel's valence edge less the insulator's, and that for electrons is the insulator's conduction edge less the channel's. By our own rule, the glass's valence edge passes over one filled level for every 20 anions, which in oxides usually puts it 0.2 to 0.7 eV under the highest, and with nitrogen can put it further. Its conduction edge passes over up to as many empty levels that are spread over fewer than ten atoms.", "run_times": ["r²SCAN and HSE06 on the channel's crystal (8 atoms): 8 s on 16 vCPUs (Intel Xeon).", "melt, quench and vibrations of the glass with PET-MAD, 6 runs (108 atoms): 1,012 to 2,528 s each on 4 vCPUs (AMD EPYC, Intel Xeon).", "r²SCAN relaxation of the glass in the DFT code, 6 runs (108 atoms): 90 to 277 s each on 16 vCPUs (AMD EPYC, Intel Xeon).", "levels of the glass in the DFT code, once with HSE06 and twice with dielectric-dependent PBE0, 6 runs (108 atoms): 257 to 540 s each on 16 vCPUs (AMD EPYC, Intel Xeon).", "melt and quench of the insulator on the channel with PET-MAD, 10 runs (288 atoms): 1,234 to 1,736 s each on 16 vCPUs (AMD EPYC).", "r²SCAN relaxation of the stack in the DFT code, 10 runs (384 atoms): 197 to 408 s each on 16 vCPUs (AMD EPYC, Intel Xeon)."]}